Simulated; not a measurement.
{"formula": "Sc3CoIn2", "space_group": "P4/mmm", "property": "magnetic ground state among collinear orders", "method": {"name": "r²SCAN", "program": "dft", "known_error": "On metals of V to Ni other than oxides and halides in our tests, it told rightly whether a magnet has a net moment or is an antiferromagnet in 82 of 96, made strong magnets' net moments 14% too large on average, and gave moments to 13 of 22 that have no magnetic order. Its competing phases and elements may have used any of our builds. Put on one zero, their energies agreed within 0.13 meV per atom in nine of ten, but about one magnetic run in fifty ended in another state."}, "notes": ["The moments are spins alone, and a site's is that within a sphere whose radius is about 0.4 of its atom's shortest bond.", "A label such as Sc1 counts that element's sites, in the structure's order.", "The polarisation is averaged over about 0.1 eV.", "Moments that are too large can reverse the polarisation's sign, as they do in iron.", "r²SCAN puts the magnetic metals Cr, Fe and Co too low in energy beside many of their compounds, so one that has been made can seem unstable, most of all where that element is among its competing phases.", "In our tests r²SCAN made most magnetic metals' net moments too large, a few by over half. A weak moment can be several times too large, and even a large one may not be real."], "caution": "Some of these results are doubtful; see the notes after them.", "values": {"magnetic_order": "ferrimagnetic", "kind_of_order_is_decided_in_this_method": true, "net_moment_μB_per_formula_unit": 0.47, "magnetisation_T": 0.045, "site_moments_μB": {"Sc1": 0.34, "Sc2": [0.12, -0.12], "Co": [1.61, -1.61], "In": [0.01, -0.01]}, "spin_polarisation_at_fermi_level_percent": 18, "list_of_orders": [{"order": "the ground state's order (spins opposed in none of the Co–Co pairs at 3.28 Å, none at 4.64 Å and all at 11.24 Å)", "energy_meV_per_magnetic_atom": -11.2}, {"order": "parallel spins", "energy_meV_per_magnetic_atom": 0}, {"order": "spins opposed in half of the Co–Co pairs at 3.28 Å, all at 4.64 Å and none at 11.24 Å", "energy_meV_per_magnetic_atom": 78}, {"order": "spins opposed in half of the Co–Co pairs at 3.28 Å, all at 4.64 Å and all at 11.24 Å", "energy_meV_per_magnetic_atom": 84}, {"order": "spins opposed in all of the Co–Co pairs at 3.28 Å, none at 4.64 Å and all at 11.24 Å", "energy_meV_per_magnetic_atom": 142}]}, "structure": {"cell": {"a": 3.292, "c": 11.169}, "sites": [["Sc", "1a", 0, 0, 0], ["Sc", "2g", 0, 0, 0.3664], ["Co", "1d", 0.5, 0.5, 0.5], ["In", "2h", 0.5, 0.5, 0.183]], "relaxed_in": "r²SCAN", "starting_structure": "a guess, made by putting other elements into another crystal's structure, and relaxing or resizing it with learned potentials"}, "ground_state": {"method": "r²SCAN", "program": "dft", "energy_above_hull_meV_per_atom": 1}, "notes_on_the_results": {"notes": ["By their coarse meshes of k-points, the list's energies can be several meV off.", "Spins are parallel out to 10.41 Å, and opposed in all of the Co–Co pairs at 11.17 Å and in all at 11.64 Å.", "This is the lowest state found from eight collinear starts. The list's distances and energies, per Co, are from rougher runs with fewer k-points, on the structure relaxed from parallel spins. With the two compared states relaxed and with the full k-points, this state lies 12.0 meV per Co below parallel spins. The list leaves out further states, from +89 up."]}}